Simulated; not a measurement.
{"formula": "Ti4TaRh5", "space_group": "P4/mmm", "property": "electric field gradients and quadrupole couplings", "method": {"name": "r²SCAN", "program": "dft", "known_error": "In our tests on 74 crystals, none a known magnet or with a U, 83 quadrupole couplings lay typically 10% from the measured ones, but small ones can be far off, and in four salts with nearly degenerate d orbitals Fe's Mössbauer splittings were mostly 1.6 to 3 times too large."}, "notes": ["The gradients are for atoms at rest. Vzz is the tensor's principal value of largest size. A coupling is the size of eQVzz/h, for the isotope's tabulated quadrupole moment Q (Stone, IAEA, INDC(NDS)-0833, 2021). A site's number counts its element's sites in the structure's order.", "Spin–orbit coupling is left out, which can move the gradients at and beside Ta. In our tests it moved some heavy elements' by next to nothing, and Bi's in Bi₂Se₃ by over half.", "The gradients are those of the magnetic state, whose order, uneven filling of the orbitals or slight distortion can give a site a gradient or an asymmetry that the structure's symmetry forbids. Where it makes a site's atoms differ, the largest is given. An NQR line leaves out the hyperfine field of that order, which would split it."], "caution": "Some of these results are doubtful; see the notes after them.", "structure": {"cell": {"a": 2.932, "c": 17.34}, "sites": [["Ti", "2g", 0, 0, 0.2044], ["Ti", "2g", 0, 0, 0.4009], ["Ta", "1a", 0, 0, 0], ["Rh", "1d", 0.5, 0.5, 0.5], ["Rh", "2h", 0.5, 0.5, 0.1122], ["Rh", "2h", 0.5, 0.5, 0.2976]], "relaxed_in": "r²SCAN", "starting_structure": "a calculated one from the Alexandria database"}, "values": {"sites": {"Ti1": {"Vzz_1e21_V_per_m2": 0.85, "asymmetry": 0.0, "Vzz_axis": "along c", "isotope": "49Ti", "quadrupole_coupling_size_MHz": 5.06, "highest_NQR_line_MHz": 1.08}, "Ti2": {"Vzz_1e21_V_per_m2": -0.64, "asymmetry": 0.0, "Vzz_axis": "along c", "isotope": "49Ti", "quadrupole_coupling_size_MHz": 3.8, "highest_NQR_line_MHz": 0.814}, "Ta": {"Vzz_1e21_V_per_m2": -3.72, "asymmetry": 0.0, "isotope": "181Ta", "quadrupole_coupling_size_MHz": 285, "highest_NQR_line_MHz": 61.0}, "Rh1": {"Vzz_1e21_V_per_m2": 6.19, "asymmetry": 0.0}, "Rh2": {"Vzz_1e21_V_per_m2": -1.8, "asymmetry": 0.0}, "Rh3": {"Vzz_1e21_V_per_m2": 1.47, "asymmetry": 0.0}}}, "ground_state": {"method": "r²SCAN", "program": "dft", "energy_above_hull_meV_per_atom": 36, "magnetic_order": "antiferromagnetic", "kind_of_order_is_decided_in_this_method": false}, "notes_on_the_results": {"notes": ["At Ti2, a coarser mesh of k-points changes the gradient by 6%.", "At Ta, Rh1, Rh2 and Rh3, a coarser mesh of k-points may change the gradient by up to a quarter, or by 0.04 × 10²¹ V/m² where it is small.", "The remaining notes are on the crystal's structure and ground state.", "The magnetic order is undecided, since the lowest states are too close to rank with confidence. DFT often gives a metal weak moments that the real one lacks, so this one's may not be real."]}, "run_times": {"this_property": ["r²SCAN single point with electric field gradients, 2 runs (10 atoms, spin-polarised): 1.8 min (1,350 k-points) and 2.6 min (2,646 k-points) on 16 vCPUs (AMD EPYC)."]}}